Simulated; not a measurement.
{"formula": "Na2ZrMo3O12", "space_group": "C2/c", "property": "band gap", "method": {"name": "HSE06, without phonons or spin–orbit coupling, but for the values that name the coupling", "program": "dft"}, "notes": ["HSE06's band edges were sought on its k-mesh, at points where the ground state's bands lie at or near their edges, and where its own levels pointed to a narrower gap. So a place that symmetry doesn't fix is usually taken from those bands, and is only rough.", "Coordinates of k are in the reciprocal axes of the conventional cell.", "The remaining notes are on the crystal's structure and ground state.", "A real form can lie above another if it is made at high pressure or temperature. DFT can also misrank two forms, as r²SCAN puts rutile above anatase, and hcp Co above bcc."], "caution": "The crystal's structure or ground state is in some doubt; see the notes after the results.", "structure": {"cell": {"a": 16.334, "b": 11.291, "c": 5.014, "beta": 103.75}, "sites": [["Na", "8f", 0.1625, 0.12, 0.4069], ["Zr", "4e", 0, 0.3742, 0.25], ["Mo", "4e", 0, 0.8562, 0.25], ["Mo", "8f", 0.1633, 0.3933, 0.8946], ["O", "8f", 0.0492, 0.23, 0.5222], ["O", "8f", 0.0731, 0.4619, 0.624], ["O", "8f", 0.0785, 0.0561, 0.9462], ["O", "8f", 0.103, 0.3092, 0.0869], ["O", "8f", 0.2184, 0.2958, 0.7441], ["O", "8f", 0.2323, 0.4705, 0.1628]], "relaxed_in": "r²SCAN", "starting_structure": "a measured one from the Crystallography Open Database"}, "values": {"band_gap_eV": 4.18, "gap_type": "indirect", "valence_top_at": "near k = (1.11, 0, −0.26)", "conduction_bottom_at": "Γ", "least_direct_gap_eV": 4.25, "least_direct_gap_at": "zone-boundary point k = (0.5, 0.5, 0)", "band_gap_with_spin_orbit_eV": 4.18}, "ground_state": {"method": "r²SCAN", "program": "dft", "energy_above_hull_meV_per_atom": 7, "band_gap_eV": 3.13, "magnetic_order": "none"}, "notes_on_the_results": {"notes": ["Spin–orbit coupling doesn't change the gap in r²SCAN on this structure, and so is taken not to change HSE06's.", "The remaining notes are on the crystal's structure and ground state.", "The crystal lies 7 meV per atom above another structure of this formula, one built by analogy with a form of Na₂ThMo₃O₁₂, in space group C2/c too but with its atoms arranged differently."], "on_the_method": {"known_error": "In our tests on 35 oxides of early transition metals to which it gave over 4 eV, HSE06's gap was always wider than the measured one, mostly an edge of absorption, by 1.0 eV on average."}}, "run_times": {"this_property": ["HSE06 single point with band energies (36 atoms, 12 k-points, bands at 6 k-points): 35 s on 16 vCPUs (AMD EPYC).", "r²SCAN+SOC single point with band energies (36 atoms, 24 k-points, with a search for the band edges over many further k-points): 29 s on 16 vCPUs (AMD EPYC).", "Together these used 17 vCPU-minutes.", "Of these, the runs added for a study of the band edges with spin–orbit coupling (methods run: r²SCAN+SOC) used 7.7 vCPU-minutes.", "A calculation may also rest on runs that weren't added for it."]}}